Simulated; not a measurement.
{"formula": "BiTiNbO6", "space_group": "P-31c", "property": "spin–orbit splittings at the band edges", "method": {"name": "r²SCAN with spin–orbit coupling", "program": "dft", "known_error": "In our tests on 11 semiconductors with no atom heavier than tellurium, r²SCAN's split-off energies were typically 5% under the measured ones (in Carrier and Wei, arXiv:cond-mat/0403409), while its gaps are usually too narrow, and its spin splittings have had only one test against measurement (Sakano et al., arXiv:1205.3005)."}, "notes": ["The bands, and so the gap, were made self-consistent with spin–orbit coupling, with no atom moved.", "The crystal has an inversion, which with time reversal keeps every level twofold, so no band's spins are split.", "Coordinates of k are in the reciprocal axes of the conventional cell.", "The remaining notes are on the crystal's structure and ground state.", "With spin–orbit coupling a gap in r²SCAN is usually too narrow, so it needn't be nearer the real one than the gap without."], "structure": {"cell": {"a": 5.216, "c": 9.884}, "sites": [["Bi", "2b", 0, 0, 0], ["Ti", "2c", "1/3", "2/3", 0.25], ["Nb", "2d", "2/3", "1/3", 0.25], ["O", "12i", 0.0036, 0.3707, 0.1412]], "relaxed_in": "r²SCAN", "starting_structure": "a calculated one from the Alexandria database"}, "values": {"r²SCAN_gap_without_the_coupling_eV": 2.02, "r²SCAN_gap_with_the_coupling_eV": 1.72, "valence_top_at": "Γ", "conduction_bottom_at": "near k = (0.33, 0.33, 0.4)", "valence_spin_splitting_meV": 0, "valence_spin_splitting_coefficient_α_eV_Å": 0, "conduction_spin_splitting_meV": 0, "conduction_spin_splitting_coefficient_α_eV_Å": 0}, "ground_state": {"method": "r²SCAN", "program": "dft", "energy_above_hull_meV_per_atom": 21, "magnetic_order": "none"}, "notes_on_the_results": {"notes": ["Without the coupling, neither edge is a threefold level that lies clear of the other bands, so no split-off energy is given.", "The remaining notes are on the crystal's structure and ground state.", "Another structure of this formula, one from the Materials Project in space group P1, lies 11 meV per atom below the crystal.", "Without spin–orbit coupling, a wide gap in r²SCAN of an oxide of Bi is typically within about 10% of the measured edge of absorption."]}, "run_times": {"this_property": ["r²SCAN+SOC single point with band energies (18 atoms, 48 k-points, with a search for the band edges over many further k-points): 12 s on 16 vCPUs (AMD EPYC)."]}}